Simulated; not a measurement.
{"formula": "Ag2GaAlTe4", "space_group": "I-4", "property": "point defect", "of": {"defect": "Mg on Ga's site"}, "method": {"name": "r²SCAN+rVV10 supercell at one k-point, searched from several starting structures in PBEsol, corrected for its size, and set against HSE06's band edges", "program": "VASP 6.6.1, with our DFT code for the band edges and the permittivity, and pydefect 0.10.1 for the correction", "known_error": "Twenty-four acceptors' levels were 0.26 eV from measured ones on average, and mostly too deep; formation energies were 0.5 eV off for Schottky and Frenkel pairs, nearly all in halides, and a like calculation of neutral oxygen vacancies was 0.8 eV off."}, "notes": ["Charges from +1 to −1 were calculated, in a supercell of 48 atoms whose images lie 11.7 Å apart. There, at one mean-value k-point, away from Γ, VASP relaxed six defect structures with PBEsol, and then, with r²SCAN+rVV10, the best at each charge that the defect held. A relaxation stops, often at its first step in the second functional, once it is predicted to gain under 4 meV more in the first or 8 meV in the second, and that gain is counted. One that runs out of steps may have up to 50 meV left. The size correction (after Kumagai and Oba) uses a static permittivity of 10.6 to 10.8 by axis.", "Only the nearest neighbours are listed, so longer bonds may be left out.", "The remaining notes are on the crystal's structure and ground state.", "r²SCAN+rVV10 puts Cu's and Ag's filled d levels too high, so such a compound's gap is typically 0.6 to 1.1 eV too narrow, and can close.", "With spin–orbit coupling a gap in r²SCAN+rVV10 is usually too narrow, so it needn't be nearer the real one than the gap without."], "values": {"host_band_gap_eV": 1.64, "stable_charges": [0, -1], "transition_levels": [{"charges": "0/-1", "above_valence_band_eV": 0.05, "below_conduction_band_eV": 1.59, "kind": "shallow acceptor"}], "formation_energy_with_fermi_level_at_valence_band_top_eV": {"0": 0.85, "-1": 0.9}, "formation_energy_with_fermi_level_in_mid_gap_eV": 0.07, "growth_for_these_energies": {"favours_the_defect": "most", "chemical_potentials_from_elements_at_0_K_eV": {"Mg": -1.97, "Ga": -0.95}, "in_equilibrium_with": ["solid AgAlTe₂ from the Materials Project", "solid Ag₂Te from the Materials Project", "solid MgTe from the Materials Project", "solid MgTe₂ from the Materials Project"]}}, "structure": {"cell": {"a": 6.339, "c": 12.021}, "sites": [["Ag", "2a", 0, 0, 0], ["Ag", "2c", 0, 0.5, 0.25], ["Ga", "2b", 0, 0, 0.5], ["Al", "2d", 0, 0.5, 0.75], ["Te", "8g", 0.2305, 0.25, 0.6254]], "relaxed_in": "r²SCAN+rVV10", "starting_structure": "a calculated one from the Open Quantum Materials Database"}, "ground_state": {"method": "r²SCAN+rVV10", "program": "our DFT code", "energy_above_hull_meV_per_atom": 1, "magnetic_order": "none"}, "notes_on_the_results": {"notes": ["Aligned by the mean electrostatic potential, HSE06's valence-band top lies 0.29 eV below r²SCAN+rVV10's, and its conduction-band bottom 0.18 eV above r²SCAN+rVV10's, whose gap is 1.18 eV with the supercell's settings. These values leave out spin–orbit coupling, which narrows the ground state's gap by 0.17 eV. Unless it is said below, a deep level stays put while those edges move, so its depth changes by that edge's shift.", "The level (0/−1) is shallow: no deeper state of its hole was found by a search that began in PBEsol, and a hydrogen-like model with a calculated band mass of 0.39 free-electron masses binds it by roughly 0.048 eV.", "At a charge of −1, it has 4 Te at 2.73 Å, where Ga had 4 Te at 2.63 Å.", "With the Fermi level less than 0.75 eV below the conduction-band bottom its energy is below zero, so it would form until it had pushed the Fermi level back."]}, "run_times": {"this_property": ["Our DFT code, r²SCAN single point, 2 runs (8 atoms): 11 s (36 k-points) and 14 s (144 k-points) on 4 vCPUs.", "Our DFT code, r²SCAN single point with band energies, 3 runs (8 atoms): from 9 s (75 k-points, bands at 4 k-points) to 19 s (36 k-points, bands at 62 k-points) on 4 vCPUs (AMD EPYC), summing to 39 s.", "Our DFT code, HSE06 single point with band energies (8 atoms, 75 k-points, bands at 4 k-points): 2.1 min on 16 vCPUs (AMD EPYC).", "Our DFT code, r²SCAN DFPT Γ-point phonons, permittivity and Born charges with their ground state (8 atoms, 5×5×5 k-mesh, 7×7×7 k-mesh for the density and further k-points of its own for the field's response): 86 s on 16 vCPUs (AMD EPYC).", "pydefect, finite-size charge corrections, 5 runs: 2 s each on 4 vCPUs (Intel Xeon), summing to 10 s.", "Its runs, timed or not, include those on the perfect crystal, and any on an element, but not those behind its hull of competing phases."]}}